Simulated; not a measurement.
{"formula": "CaAl2", "space_group": "Fd-3m", "property": "stiffness", "units": {"bulk modulus": "GPa", "isotropic shear modulus": "GPa", "isotropic Young's modulus": "GPa", "elastic constant C₁₁": "GPa", "elastic constant C₁₂": "GPa", "elastic constant C₁₃": "GPa", "elastic constant C₃₃": "GPa", "elastic constant C₄₄": "GPa", "elastic constant C₆₆": "GPa"}, "notes": ["The starting structure is a measured one from the Crystallography Open Database, with 6 atoms in the primitive cell.", "A method without structure_from relaxed the crystal itself. Its time sums all of its runs on this crystal, with any search of magnetic orders. A method with structure_from starts from that ground state, whose runs its time leaves out, and so does one with relaxed_again_from, which then relaxes the crystal by its own method. Runs on elements and free atoms, which many crystals share, are mostly left out too. Machines differ, so like runs' times can differ severalfold. K-points are counted before symmetry."], "notes_on_several_methods": [{"methods": ["B3LYP", "PBE0", "r²SCAN0", "r²SCANh"], "note": "With unscreened exchange a metal's shear constants may be further off."}], "caution": "Some of these results are doubtful; see the notes after them.", "calculated": {"learned potentials": [{"method": "PET-MAD, Reuss's bound at 300 K, on a structure that the potential relaxed and DFT didn't", "program": "the learned potential PET-MAD", "relaxed_again_from": "r²SCAN", "calculation": "quasi-harmonic phonons in a learned potential", "values": {"bulk modulus": 53.0}, "details": {"bulk modulus": "and 55.4 at 0 K without vibrations"}, "vCPU_hours": 0.083, "longest_run": "The learned potential PET-MAD, relaxation, and quasi-harmonic phonons in supercells (6-atom unit cell): 62 s on 4 vCPUs (AMD EPYC)"}, {"method": "PET-OMAD, Reuss's bound at 300 K, on a structure that the potential relaxed and DFT didn't", "program": "the learned potential PET-OMAD", "relaxed_again_from": "r²SCAN", "calculation": "quasi-harmonic phonons in a learned potential", "values": {"bulk modulus": 53.3}, "details": {"bulk modulus": "and 54.8 at 0 K without vibrations"}, "vCPU_hours": 0.063, "longest_run": "The learned potential PET-OMAD, relaxation, and quasi-harmonic phonons in supercells (6-atom unit cell): 47 s on 4 vCPUs (AMD EPYC)"}, {"method": "PET-OMat, Reuss's bound at 300 K, on a structure that the potential relaxed and DFT didn't", "program": "the learned potential PET-OMat", "relaxed_again_from": "r²SCAN", "calculation": "quasi-harmonic phonons in a learned potential", "values": {"bulk modulus": 50.1}, "details": {"bulk modulus": "and 53.7 at 0 K without vibrations"}, "vCPU_hours": 0.066, "longest_run": "The learned potential PET-OMat, relaxation, and quasi-harmonic phonons in supercells (6-atom unit cell): 49 s on 4 vCPUs (AMD EPYC)"}], "the local density approximation": [{"method": "LDA", "program": "our DFT code", "structure_from": "LDA", "calculation": "small strains", "values": {"bulk modulus": 63.4, "isotropic shear modulus": 45.7, "isotropic Young's modulus": 111, "isotropic Poisson's ratio": 0.209, "elastic constant C₁₁": 125, "elastic constant C₁₂": 32.7, "elastic constant C₁₃": 32.7, "elastic constant C₃₃": 125, "elastic constant C₄₄": 45.5, "elastic constant C₆₆": 45.5}, "vCPU_hours": 0.058, "longest_run": "Our DFT code, LDA relaxation in a fixed cell for the elastic constants (6 atoms, 12×12×12 k-mesh, 3 steps): 9 s on 16 vCPUs (AMD EPYC)"}], "GGAs": [{"method": "AM05", "program": "VASP 6.6.1", "structure_from": "AM05", "calculation": "small strains", "values": {"bulk modulus": 61.0, "isotropic shear modulus": 45.3, "isotropic Young's modulus": 109, "isotropic Poisson's ratio": 0.203, "elastic constant C₁₁": 122, "elastic constant C₁₂": 30.6, "elastic constant C₁₃": 30.6, "elastic constant C₃₃": 122, "elastic constant C₄₄": 45.0, "elastic constant C₆₆": 45.0}}, {"method": "BLYP", "program": "our DFT code", "structure_from": "BLYP", "calculation": "small strains", "values": {"bulk modulus": 48.5, "isotropic shear modulus": 32.3, "isotropic Young's modulus": 79.3, "isotropic Poisson's ratio": 0.228, "elastic constant C₁₁": 93.1, "elastic constant C₁₂": 26.2, "elastic constant C₁₃": 26.2, "elastic constant C₃₃": 93.1, "elastic constant C₄₄": 31.6, "elastic constant C₆₆": 31.6}, "vCPU_hours": 0.058, "longest_run": "Our DFT code, BLYP relaxation in a fixed cell for the elastic constants (6 atoms, 12×12×12 k-mesh, 3 steps): 9 s on 16 vCPUs (AMD EPYC)"}, {"method": "PBE", "program": "our DFT code", "structure_from": "PBE", "calculation": "small strains", "values": {"bulk modulus": 56.2, "isotropic shear modulus": 40.5, "isotropic Young's modulus": 98.1, "isotropic Poisson's ratio": 0.209, "elastic constant C₁₁": 111, "elastic constant C₁₂": 28.7, "elastic constant C₁₃": 28.7, "elastic constant C₃₃": 111, "elastic constant C₄₄": 40.1, "elastic constant C₆₆": 40.1}, "vCPU_hours": 0.036, "longest_run": "Our DFT code, PBE relaxation in a fixed cell for the elastic constants (6 atoms, 12×12×12 k-mesh, 3 steps): 6 s on 16 vCPUs (AMD EPYC)"}, {"method": "PBEsol", "program": "our DFT code", "structure_from": "PBEsol", "calculation": "small strains", "values": {"bulk modulus": 59.6, "isotropic shear modulus": 43.5, "isotropic Young's modulus": 105, "isotropic Poisson's ratio": 0.206, "elastic constant C₁₁": 118, "elastic constant C₁₂": 30.3, "elastic constant C₁₃": 30.3, "elastic constant C₃₃": 118, "elastic constant C₄₄": 43.2, "elastic constant C₆₆": 43.2}, "vCPU_hours": 0.12, "longest_run": "Our DFT code, PBEsol relaxation in a fixed cell for the elastic constants (6 atoms, 12×12×12 k-mesh, 2 steps): 18 s on 16 vCPUs (Intel Xeon)"}, {"method": "PBEsol, Reuss's bound at 300 K, on the crystal relaxed again in that", "program": "Our DFT code; the learned potential PET-OMAD; the learned potential PET-MAD; the learned potential PET-OMat", "relaxed_again_from": "r²SCAN", "calculation": "quasi-harmonic phonons", "notes": ["Learned potentials only chose its wavevectors and screened its stability."], "values": {"bulk modulus": 56.0}, "details": {"bulk modulus": "and 59.5 at 0 K without vibrations"}, "vCPU_hours": 0.78, "longest_run": "Our DFT code, PBEsol single point (24 atoms, 60 k-points): 15 s on 16 vCPUs (Intel Xeon)"}, {"method": "revPBE", "program": "our DFT code", "structure_from": "revPBE", "calculation": "small strains", "values": {"bulk modulus": 53.6, "isotropic shear modulus": 38.8, "isotropic Young's modulus": 93.8, "isotropic Poisson's ratio": 0.208, "elastic constant C₁₁": 106, "elastic constant C₁₂": 27.2, "elastic constant C₁₃": 27.2, "elastic constant C₃₃": 106, "elastic constant C₄₄": 38.3, "elastic constant C₆₆": 38.3}, "vCPU_hours": 0.062, "longest_run": "Our DFT code, revPBE relaxation in a fixed cell for the elastic constants (6 atoms, 12×12×12 k-mesh, 3 steps): 7 s on 16 vCPUs (AMD EPYC)"}, {"method": "RPBE", "program": "our DFT code", "structure_from": "RPBE", "calculation": "small strains", "values": {"bulk modulus": 52.8, "isotropic shear modulus": 38.3, "isotropic Young's modulus": 92.5, "isotropic Poisson's ratio": 0.208, "elastic constant C₁₁": 105, "elastic constant C₁₂": 26.8, "elastic constant C₁₃": 26.8, "elastic constant C₃₃": 105, "elastic constant C₄₄": 37.7, "elastic constant C₆₆": 37.7}, "vCPU_hours": 0.13, "longest_run": "Our DFT code, RPBE relaxation in a fixed cell for the elastic constants (6 atoms, 12×12×12 k-mesh, 3 steps): 25 s on 16 vCPUs (Intel Xeon)"}], "GGAs with dispersion forces": [{"method": "BEEF-vdW", "program": "VASP 6.6.1", "structure_from": "BEEF-vdW", "calculation": "small strains", "values": {"bulk modulus": 57.3, "isotropic shear modulus": 42.4, "isotropic Young's modulus": 102, "isotropic Poisson's ratio": 0.203, "elastic constant C₁₁": 115, "elastic constant C₁₂": 28.3, "elastic constant C₁₃": 28.3, "elastic constant C₃₃": 115, "elastic constant C₄₄": 41.8, "elastic constant C₆₆": 41.8}}, {"method": "optB86b-vdW", "program": "VASP 6.6.1", "structure_from": "optB86b-vdW", "calculation": "small strains", "values": {"bulk modulus": 59.1, "isotropic shear modulus": 42.5, "isotropic Young's modulus": 103, "isotropic Poisson's ratio": 0.21, "elastic constant C₁₁": 117, "elastic constant C₁₂": 30.0, "elastic constant C₁₃": 30.0, "elastic constant C₃₃": 117, "elastic constant C₄₄": 41.8, "elastic constant C₆₆": 41.8}}, {"method": "optB88-vdW", "program": "VASP 6.6.1", "structure_from": "optB88-vdW", "calculation": "small strains", "values": {"bulk modulus": 57.2, "isotropic shear modulus": 40.0, "isotropic Young's modulus": 97.3, "isotropic Poisson's ratio": 0.217, "elastic constant C₁₁": 112, "elastic constant C₁₂": 29.7, "elastic constant C₁₃": 29.7, "elastic constant C₃₃": 112, "elastic constant C₄₄": 39.2, "elastic constant C₆₆": 39.2}}, {"method": "PBE+D3", "program": "our DFT code", "structure_from": "PBE+D3", "calculation": "small strains", "values": {"bulk modulus": 61.2, "isotropic shear modulus": 46.0, "isotropic Young's modulus": 110, "isotropic Poisson's ratio": 0.2, "elastic constant C₁₁": 123, "elastic constant C₁₂": 30.2, "elastic constant C₁₃": 30.2, "elastic constant C₃₃": 123, "elastic constant C₄₄": 45.6, "elastic constant C₆₆": 45.6}, "vCPU_hours": 0.098, "longest_run": "Our DFT code, PBE+D3 relaxation in a fixed cell for the elastic constants (6 atoms, 12×12×12 k-mesh, 2 steps): 14 s on 16 vCPUs (AMD EPYC)"}, {"method": "rev-vdW-DF2", "program": "VASP 6.6.1", "structure_from": "rev-vdW-DF2", "calculation": "small strains", "values": {"bulk modulus": 58.4, "isotropic shear modulus": 41.9, "isotropic Young's modulus": 102, "isotropic Poisson's ratio": 0.211, "elastic constant C₁₁": 116, "elastic constant C₁₂": 29.8, "elastic constant C₁₃": 29.8, "elastic constant C₃₃": 116, "elastic constant C₄₄": 41.2, "elastic constant C₆₆": 41.2}}, {"method": "revPBE+D3", "program": "our DFT code", "structure_from": "revPBE+D3", "calculation": "small strains", "values": {"bulk modulus": 62.9, "isotropic shear modulus": 49.1, "isotropic Young's modulus": 117, "isotropic Poisson's ratio": 0.19, "elastic constant C₁₁": 129, "elastic constant C₁₂": 29.8, "elastic constant C₁₃": 29.8, "elastic constant C₃₃": 129, "elastic constant C₄₄": 48.7, "elastic constant C₆₆": 48.7}, "vCPU_hours": 0.071, "longest_run": "Our DFT code, revPBE+D3 relaxation in a fixed cell for the elastic constants (6 atoms, 12×12×12 k-mesh, 3 steps): 8 s on 16 vCPUs (AMD EPYC)"}, {"method": "rVV10", "program": "VASP 6.6.1", "structure_from": "rVV10", "calculation": "small strains", "values": {"bulk modulus": 58.2, "isotropic shear modulus": 41.8, "isotropic Young's modulus": 101, "isotropic Poisson's ratio": 0.21, "elastic constant C₁₁": 115, "elastic constant C₁₂": 29.9, "elastic constant C₁₃": 29.9, "elastic constant C₃₃": 115, "elastic constant C₄₄": 41.4, "elastic constant C₆₆": 41.4}}, {"method": "vdW-DF-cx", "program": "VASP 6.6.1", "structure_from": "vdW-DF-cx", "calculation": "small strains", "values": {"bulk modulus": 59.3, "isotropic shear modulus": 43.4, "isotropic Young's modulus": 105, "isotropic Poisson's ratio": 0.206, "elastic constant C₁₁": 118, "elastic constant C₁₂": 29.7, "elastic constant C₁₃": 29.7, "elastic constant C₃₃": 118, "elastic constant C₄₄": 42.7, "elastic constant C₆₆": 42.7}}, {"method": "vdW-DF2", "program": "VASP 6.6.1", "structure_from": "vdW-DF2", "calculation": "small strains", "values": {"bulk modulus": 50.5, "isotropic shear modulus": 34.7, "isotropic Young's modulus": 84.6, "isotropic Poisson's ratio": 0.22, "elastic constant C₁₁": 98.6, "elastic constant C₁₂": 26.4, "elastic constant C₁₃": 26.4, "elastic constant C₃₃": 98.6, "elastic constant C₄₄": 33.7, "elastic constant C₆₆": 33.7}}, {"method": "vdW-DF3-opt2", "program": "VASP 6.6.1", "structure_from": "vdW-DF3-opt2", "calculation": "small strains", "values": {"bulk modulus": 59.2, "isotropic shear modulus": 42.5, "isotropic Young's modulus": 103, "isotropic Poisson's ratio": 0.211, "elastic constant C₁₁": 117, "elastic constant C₁₂": 30.2, "elastic constant C₁₃": 30.2, "elastic constant C₃₃": 117, "elastic constant C₄₄": 41.7, "elastic constant C₆₆": 41.7}}], "meta-GGAs": [{"method": "LAK", "program": "VASP 6.6.1", "structure_from": "LAK", "calculation": "small strains", "values": {"bulk modulus": 66.1, "isotropic shear modulus": 48.5, "isotropic Young's modulus": 117, "isotropic Poisson's ratio": 0.205, "elastic constant C₁₁": 134, "elastic constant C₁₂": 32.1, "elastic constant C₁₃": 32.1, "elastic constant C₃₃": 134, "elastic constant C₄₄": 46.9, "elastic constant C₆₆": 46.9}}, {"method": "MS2", "program": "VASP 6.6.1", "structure_from": "MS2", "calculation": "small strains", "values": {"bulk modulus": 60.5, "isotropic shear modulus": 43.0, "isotropic Young's modulus": 104, "isotropic Poisson's ratio": 0.213, "elastic constant C₁₁": 123, "elastic constant C₁₂": 29.3, "elastic constant C₁₃": 29.3, "elastic constant C₃₃": 123, "elastic constant C₄₄": 40.7, "elastic constant C₆₆": 40.7}}, {"method": "OFR2", "program": "VASP 6.6.1", "structure_from": "OFR2", "calculation": "small strains", "values": {"bulk modulus": 61.0, "isotropic shear modulus": 44.4, "isotropic Young's modulus": 107, "isotropic Poisson's ratio": 0.207, "elastic constant C₁₁": 122, "elastic constant C₁₂": 30.6, "elastic constant C₁₃": 30.6, "elastic constant C₃₃": 122, "elastic constant C₄₄": 43.6, "elastic constant C₆₆": 43.6}}, {"method": "revTPSS", "program": "VASP 6.6.1", "structure_from": "revTPSS", "calculation": "small strains", "values": {"bulk modulus": 60.2, "isotropic shear modulus": 45.0, "isotropic Young's modulus": 108, "isotropic Poisson's ratio": 0.201, "elastic constant C₁₁": 122, "elastic constant C₁₂": 29.4, "elastic constant C₁₃": 29.4, "elastic constant C₃₃": 122, "elastic constant C₄₄": 44.3, "elastic constant C₆₆": 44.3}}, {"method": "r²SCAN", "program": "our DFT code", "structure_from": "r²SCAN", "calculation": "small strains", "values": {"bulk modulus": 60.8, "isotropic shear modulus": 45.4, "isotropic Young's modulus": 109, "isotropic Poisson's ratio": 0.201, "elastic constant C₁₁": 123, "elastic constant C₁₂": 29.7, "elastic constant C₁₃": 29.7, "elastic constant C₃₃": 123, "elastic constant C₄₄": 44.6, "elastic constant C₆₆": 44.6}, "vCPU_hours": 0.13, "longest_run": "Our DFT code, r²SCAN relaxation in a fixed cell for the elastic constants (6 atoms, 12×12×12 k-mesh, 3 steps): 20 s on 16 vCPUs (Intel Xeon)"}, {"method": "r²SCAN", "program": "VASP 6.6.1", "structure_from": "r²SCAN", "calculation": "small strains", "values": {"bulk modulus": 61.8, "isotropic shear modulus": 46.0, "isotropic Young's modulus": 111, "isotropic Poisson's ratio": 0.202, "elastic constant C₁₁": 125, "elastic constant C₁₂": 30.3, "elastic constant C₁₃": 30.3, "elastic constant C₃₃": 125, "elastic constant C₄₄": 45.2, "elastic constant C₆₆": 45.2}}, {"method": "r²SCAN+D3", "program": "our DFT code", "structure_from": "r²SCAN+D3", "calculation": "small strains", "values": {"bulk modulus": 63.2, "isotropic shear modulus": 48.0, "isotropic Young's modulus": 115, "isotropic Poisson's ratio": 0.197, "elastic constant C₁₁": 129, "elastic constant C₁₂": 30.5, "elastic constant C₁₃": 30.5, "elastic constant C₃₃": 129, "elastic constant C₄₄": 47.2, "elastic constant C₆₆": 47.2}, "vCPU_hours": 0.076, "longest_run": "Our DFT code, r²SCAN+D3 relaxation in a fixed cell for the elastic constants (6 atoms, 12×12×12 k-mesh, 3 steps): 9 s on 16 vCPUs (AMD EPYC)"}, {"method": "r²SCAN+D4", "program": "our DFT code", "structure_from": "r²SCAN+D4", "calculation": "small strains", "values": {"bulk modulus": 62.1, "isotropic shear modulus": 46.7, "isotropic Young's modulus": 112, "isotropic Poisson's ratio": 0.199, "elastic constant C₁₁": 126, "elastic constant C₁₂": 30.2, "elastic constant C₁₃": 30.2, "elastic constant C₃₃": 126, "elastic constant C₄₄": 45.9, "elastic constant C₆₆": 45.9}, "vCPU_hours": 0.12, "longest_run": "Our DFT code, r²SCAN+D4 relaxation in a fixed cell for the elastic constants (6 atoms, 12×12×12 k-mesh, 3 steps): 13 s on 16 vCPUs (AMD EPYC)"}, {"method": "r²SCAN+rVV10", "program": "our DFT code", "structure_from": "r²SCAN+rVV10", "calculation": "small strains", "values": {"bulk modulus": 61.8, "isotropic shear modulus": 46.3, "isotropic Young's modulus": 111, "isotropic Poisson's ratio": 0.2, "elastic constant C₁₁": 125, "elastic constant C₁₂": 30.0, "elastic constant C₁₃": 30.0, "elastic constant C₃₃": 125, "elastic constant C₄₄": 45.5, "elastic constant C₆₆": 45.5}, "vCPU_hours": 0.17, "longest_run": "Our DFT code, r²SCAN+rVV10 relaxation in a fixed cell for the elastic constants (6 atoms, 12×12×12 k-mesh, 1 step): 25 s on 16 vCPUs (Intel Xeon)"}, {"method": "r²SCAN, Reuss's bound at 300 K", "program": "Our DFT code; the learned potential PET-OMAD; the learned potential PET-MAD; the learned potential PET-OMat", "structure_from": "r²SCAN", "calculation": "quasi-harmonic phonons", "notes": ["Learned potentials only chose its wavevectors and screened its stability."], "values": {"bulk modulus": 57.2}, "details": {"bulk modulus": "and 60.7 at 0 K without vibrations"}, "vCPU_hours": 1.5, "longest_run": "Our DFT code, r²SCAN single point (24 atoms, 72 k-points): 49 s on 16 vCPUs (Intel Xeon)"}, {"method": "SCAN", "program": "VASP 6.6.1", "structure_from": "SCAN", "calculation": "small strains", "values": {"bulk modulus": 60.3, "isotropic shear modulus": 42.9, "isotropic Young's modulus": 104, "isotropic Poisson's ratio": 0.213, "elastic constant C₁₁": 122, "elastic constant C₁₂": 29.5, "elastic constant C₁₃": 29.5, "elastic constant C₃₃": 122, "elastic constant C₄₄": 40.8, "elastic constant C₆₆": 40.8}}], "hybrid functionals": [{"method": "B3LYP", "program": "our DFT code", "structure_from": "B3LYP", "calculation": "small strains in a hybrid", "notes": ["Our DFT code strained the relaxed crystal in B3LYP. Its stresses are corrected for a coarse k-mesh by runs of r²SCAN."], "caution": "Some of these results are doubtful; see the notes after them.", "values": {"bulk modulus": 53.3, "isotropic shear modulus": 35.5, "isotropic Young's modulus": 87.1, "isotropic Poisson's ratio": 0.228, "elastic constant C₁₁": 105, "elastic constant C₁₂": 27.4, "elastic constant C₁₃": 27.4, "elastic constant C₃₃": 105, "elastic constant C₄₄": 33.4, "elastic constant C₆₆": 33.4}, "vCPU_hours": 0.65, "longest_run": "Our DFT code, B3LYP single point for the elastic constants (6 atoms, 6×6×6 k-mesh): 39 s on 16 vCPUs (AMD EPYC)", "notes_on_the_results": {"notes": ["With 216 k-points on the coarse mesh in place of 125, the bulk and shear moduli are 52.9 and 28.8 GPa, and single strains' stiffnesses move by up to 26%."]}}, {"method": "HSE06", "program": "our DFT code", "structure_from": "HSE06", "calculation": "small strains in HSE06", "notes": ["Our DFT code strained the relaxed crystal in HSE06. Its stresses are corrected for a coarse k-mesh by runs of r²SCAN."], "caution": "Some of these results are doubtful; see the notes after them.", "values": {"bulk modulus": 58.1, "isotropic shear modulus": 43.0, "isotropic Young's modulus": 103, "isotropic Poisson's ratio": 0.203, "elastic constant C₁₁": 118, "elastic constant C₁₂": 28.4, "elastic constant C₁₃": 28.4, "elastic constant C₃₃": 118, "elastic constant C₄₄": 41.9, "elastic constant C₆₆": 41.9}, "vCPU_hours": 0.92, "longest_run": "Our DFT code, HSE06 relaxation in a fixed cell for the elastic constants (6 atoms, 5×5×5 k-mesh, 3 steps): 52 s on 16 vCPUs (AMD EPYC)", "notes_on_the_results": {"notes": ["With 216 k-points on the coarse mesh in place of 125, the bulk and shear moduli are 57.9 and 40.6 GPa, and single strains' stiffnesses move by up to 8%."]}}, {"method": "HSE06+D3", "program": "our DFT code", "structure_from": "HSE06+D3", "calculation": "small strains in HSE06", "notes": ["Our DFT code strained the relaxed crystal in HSE06+D3. Its stresses are corrected for a coarse k-mesh by runs of r²SCAN+rVV10."], "caution": "Some of these results are doubtful; see the notes after them.", "values": {"bulk modulus": 65.2, "isotropic shear modulus": 51.1, "isotropic Young's modulus": 122, "isotropic Poisson's ratio": 0.189, "elastic constant C₁₁": 135, "elastic constant C₁₂": 30.2, "elastic constant C₁₃": 30.2, "elastic constant C₃₃": 135, "elastic constant C₄₄": 50.2, "elastic constant C₆₆": 50.2}, "vCPU_hours": 1.2, "longest_run": "Our DFT code, HSE06+D3 relaxation in a fixed cell for the elastic constants (6 atoms, 5×5×5 k-mesh, 3 steps): 75 s on 16 vCPUs (Intel Xeon)", "notes_on_the_results": {"notes": ["With 216 k-points on the coarse mesh in place of 125, the bulk and shear moduli are 64.9 and 48.4 GPa, and single strains' stiffnesses move by up to 8%."]}}, {"method": "HSEsol", "program": "our DFT code", "structure_from": "HSEsol", "calculation": "small strains in a hybrid", "notes": ["Our DFT code strained the relaxed crystal in HSEsol. Its stresses are corrected for a coarse k-mesh by runs of r²SCAN."], "caution": "Some of these results are doubtful; see the notes after them.", "values": {"bulk modulus": 60.5, "isotropic shear modulus": 45.1, "isotropic Young's modulus": 108, "isotropic Poisson's ratio": 0.201, "elastic constant C₁₁": 123, "elastic constant C₁₂": 29.4, "elastic constant C₁₃": 29.4, "elastic constant C₃₃": 123, "elastic constant C₄₄": 44.1, "elastic constant C₆₆": 44.1}, "vCPU_hours": 1.3, "longest_run": "Our DFT code, HSEsol relaxation in a fixed cell for the elastic constants (6 atoms, 5×5×5 k-mesh, 3 steps): 92 s on 16 vCPUs (AMD EPYC)", "notes_on_the_results": {"notes": ["With 216 k-points on the coarse mesh in place of 125, the bulk and shear moduli are 60.2 and 42.8 GPa, and single strains' stiffnesses move by up to 7%."]}}, {"method": "PBE0", "program": "our DFT code", "structure_from": "PBE0", "calculation": "small strains in a hybrid", "notes": ["Our DFT code strained the relaxed crystal in PBE0. Its stresses are corrected for a coarse k-mesh by runs of r²SCAN."], "caution": "Some of these results are doubtful; see the notes after them.", "values": {"bulk modulus": 59.4, "isotropic shear modulus": 41.3, "isotropic Young's modulus": 101, "isotropic Poisson's ratio": 0.218, "elastic constant C₁₁": 121, "elastic constant C₁₂": 28.5, "elastic constant C₁₃": 28.5, "elastic constant C₃₃": 121, "elastic constant C₄₄": 38.2, "elastic constant C₆₆": 38.2}, "vCPU_hours": 0.94, "longest_run": "Our DFT code, PBE0 relaxation in a fixed cell for the elastic constants (6 atoms, 5×5×5 k-mesh, 3 steps): 69 s on 16 vCPUs (Intel Xeon)", "notes_on_the_results": {"notes": ["With 216 k-points on the coarse mesh in place of 125, the bulk and shear moduli are 58.9 and 32.8 GPa, and single strains' stiffnesses move by up to 29%."]}}, {"method": "r²SCAN0", "program": "our DFT code", "structure_from": "r²SCAN0", "calculation": "small strains in a hybrid", "notes": ["Our DFT code strained the relaxed crystal in r²SCAN0. Its stresses are corrected for a coarse k-mesh by runs of r²SCAN."], "caution": "Some of these results are doubtful; see the notes after them.", "values": {"bulk modulus": 61.1, "isotropic shear modulus": 44.2, "isotropic Young's modulus": 107, "isotropic Poisson's ratio": 0.209, "elastic constant C₁₁": 127, "elastic constant C₁₂": 28.3, "elastic constant C₁₃": 28.3, "elastic constant C₃₃": 127, "elastic constant C₄₄": 41.1, "elastic constant C₆₆": 41.1}, "vCPU_hours": 1.2, "longest_run": "Our DFT code, r²SCAN0 relaxation in a fixed cell for the elastic constants (6 atoms, 5×5×5 k-mesh, 3 steps): 71 s on 16 vCPUs (AMD EPYC)", "notes_on_the_results": {"notes": ["With 216 k-points on the coarse mesh in place of 125, the bulk and shear moduli are 60.6 and 35.0 GPa, and single strains' stiffnesses move by up to 30%."]}}, {"method": "r²SCANh", "program": "our DFT code", "structure_from": "r²SCANh", "calculation": "small strains in a hybrid", "notes": ["Our DFT code strained the relaxed crystal in r²SCANh. Its stresses are corrected for a coarse k-mesh by runs of r²SCAN."], "caution": "Some of these results are doubtful; see the notes after them.", "values": {"bulk modulus": 60.8, "isotropic shear modulus": 45.8, "isotropic Young's modulus": 110, "isotropic Poisson's ratio": 0.199, "elastic constant C₁₁": 124, "elastic constant C₁₂": 29.0, "elastic constant C₁₃": 29.0, "elastic constant C₃₃": 124, "elastic constant C₄₄": 44.7, "elastic constant C₆₆": 44.7}, "vCPU_hours": 1.3, "longest_run": "Our DFT code, r²SCANh relaxation in a fixed cell for the elastic constants (6 atoms, 5×5×5 k-mesh, 2 steps): 2.1 min on 16 vCPUs (Intel Xeon)", "notes_on_the_results": {"notes": ["With 216 k-points on the coarse mesh in place of 125, the bulk and shear moduli are 60.5 and 42.9 GPa, and single strains' stiffnesses move by up to 9%."]}}], "the RPA": [{"method": "RPA", "program": "our DFT code", "structure_from": "r²SCAN", "calculation": "the RPA on the bulk modulus", "uncertainty_of_the_calculation": {"bulk modulus": 2.6}, "values": {"bulk modulus": 59.6}, "vCPU_hours": 22, "longest_run": "Our DFT code, RPA@r²SCAN total energy at reduced cutoffs with its ground state (6 atoms, 4×4×4 k-mesh, 319 empty bands, 200 eV response cutoff): 24 min on 16 vCPUs (AMD EPYC)"}]}, "without_a_value": [{"methods": ["AFQMC on the volume, on r²SCAN in our DFT code"], "why": "Our set-up doesn't run it: As it's set up here, AFQMC walks closed shells at one k-point, so it takes only an insulator without moments, and this crystal isn't one."}], "notes_on_the_results": {"notes_on_several_methods": [{"methods": ["B3LYP", "HSE06", "HSE06+D3", "HSEsol", "PBE0", "r²SCAN0", "r²SCANh"], "note": "r²SCAN has next to no gap there, so that correction is rough."}]}}